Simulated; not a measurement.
{"formula": "In7AlAs8", "space_group": "F-43m", "property": "vacancy", "of": {"defect": "Al vacancy", "ends_as": "As on Al's site beside a vacancy of As", "charge": 0}, "method": {"name": "r²SCAN+rVV10 supercell, relaxed in a fixed cell", "program": "dft", "known_error": "In 25 pure metals the vacancy's energy was 0.3 eV from the measured one on average and up to 1.1 eV off, and five vacancies other than O's in compounds with a gap were 0.2 to 1.1 eV too low; no alloy or metallic compound was checked, and of magnetic compounds only two oxides, whose O vacancies were 0.3 and 0.9 eV too high."}, "notes": ["It is in a supercell of 64 atoms that repeats every 12.1 Å.", "In the compound the chemical potential of Al is at most its element's, and wherever it is lower, the vacancy costs less by as much.", "This functional tends to spread electrons that may really be localised, with a distortion and a deep level, and no starting structure was made to localise a single one.", "Only the neutral defect was calculated, though in a crystal with a gap a charged one may cost less."], "caution": "Some of these results are doubtful; see the notes after them.", "values": {"formation_energy_with_its_atom_put_in_its_element_eV": 3.78, "the_same_with_no_atom_moved_eV": 4.39, "element_as": "fcc Al (space group Fm-3m)", "change_of_net_moment_muB": null}, "structure": {"cell": {"a": 12.055}, "sites": [["In", "4a", 0, 0, 0], ["In", "24g", 0.0007, 0.25, 0.25], ["Al", "4b", 0.5, 0.5, 0.5], ["As", "16e", 0.3804, 0.3804, 0.3804], ["As", "16e", 0.875, 0.875, 0.875]], "relaxed_in": "r²SCAN+rVV10", "starting_structure": "an ordered model of a disordered alloy, made by putting other elements into a structure from the Materials Project or the Crystallography Open Database and relaxing it with the learned potential PET-OMat"}, "ground_state": {"method": "r²SCAN+rVV10", "program": "dft", "energy_above_hull_meV_per_atom": 8, "magnetic_order": "none"}, "notes_on_the_results": {"notes": ["Relaxing moves the nearest atoms: 4 As by up to 2.44 Å inwards. One As atom moves into the empty site and leaves its own, so the defect is an antisite beside a vacancy of As. The distances that shorten by 0.4 Å or more, to under 3.6 Å, are 3 As–As from 4.08 to 2.52 Å and 3 In–In from 4.25 to 3.44 Å.", "It has no moment in this cell, where both spins share an odd number of electrons equally, though a lone vacancy would have at least one unpaired. The crystal's gap in r²SCAN+rVV10 is 0.41 eV, and the vacancy leaves 1.0 electrons in the conduction band or near it. Electrons or holes crowd the band of so small a cell, and an estimate of that, 0.32 eV, has been taken off the energy. Even so, the vacancy's energy can lie 0.5 eV from a lone one's.", "A learned potential (PET-OMat) gave DFT its first guess, and found no other low minimum by pushing the atoms around this vacancy. Two further starting structures for DFT had a new bond between two of the vacancy's anions, or one anion moved into the empty site. One of the second kind gave the lowest form. Such a search can miss a still lower form. Also relaxed: the same site from its first guess, 0.32 eV higher (its largest move is As's 0.20 Å).", "The remaining notes are on the crystal's structure and ground state.", "In r²SCAN+rVV10, a gap as narrow as this crystal's is often half the real one, or less."]}, "run_times": {"this_property": ["The learned potential PET-OMat, relaxations of a supercell with a vacancy (63 atoms, 1 defect position): 23 s on 16 vCPUs (AMD EPYC).", "r²SCAN+rVV10 relaxation in a fixed cell, 4 runs (2×2×2 k-mesh): from 59 s (63 atoms, 5 steps) to 4.5 min (63 atoms, 6 steps) on 16 vCPUs, summing to 9.0 min.", "r²SCAN+rVV10 single point, 9 runs (63 atoms): from 28 s (2×2×2 k-mesh) to 4.2 min (2×2×2 k-mesh, spin-polarised) on 16 vCPUs, summing to 16 min.", "r²SCAN+rVV10 single point, 4 runs: from 16 s (16 atoms, 32 k-points) to 3.2 min (63 atoms, 2×2×2 k-mesh, spin-polarised) on 4 vCPUs, summing to 6.8 min.", "Together these used 7.2 vCPU-hours.", "Its runs, timed or not, include those on the perfect crystal, but not any shared ones behind its element's energy."]}}